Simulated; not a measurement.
{"formula": "YRh4B4", "space_group": "P4_2/nmc", "property": "electron–phonon coupling and superconductivity", "method": {"name": "Harmonic phonons and their coupling to the electrons by linear response in r²SCAN, without spin–orbit coupling, and then the isotropic Eliashberg equations, with an assumed μ* of 0.13, the conventional value (arXiv:cond-mat/9604124), which we take at the phonons' root mean square energy", "program": "dft", "known_error": "In our tests on 39 superconductors it gave 0.3 to 5.5 times the measured transition temperature, and typically 1.3 times, on 20 its λ was typically 1.5 times the value inferred from experiment, and a few metals that hardly superconduct, or don't, got transitions of up to 12 K."}, "notes": ["The mesh of phonons stands for a supercell 13 Å wide. The electrons' smearing of 0.4 eV, with which the phonons were calculated, can hide a weak charge-density wave. For the sums over the Fermi surface, the phonons and their coupling were interpolated onto a much denser mesh.", "Our own script gets the gap at 0 K, which is Δ and not 2Δ, from the isotropic transition by Mitrović's fit, the coherence length from that gap, and the penetration depth from λ and the plasma energy, as means over directions for a crystal without defects.", "The remaining notes are on the crystal's structure and ground state.", "A real form can lie above another if it is made at high pressure or temperature. DFT can also misrank two forms, as r²SCAN puts rutile above anatase, and hcp Co above bcc."], "caution": "Some of these results are doubtful; see the notes after them.", "structure": {"origin_choice": 2, "cell": {"a": 5.309, "c": 7.416}, "sites": [["Y", "2a", 0.75, 0.25, 0.75], ["Rh", "8g", 0.25, 0.5016, 0.6047], ["B", "8g", 0.25, 0.0799, 0.9003]], "relaxed_in": "r²SCAN", "starting_structure": "a measured one from the Crystallography Open Database"}, "values": {"electron_phonon_coupling_lambda": 1.04, "lambda_by_the_element_that_moves": {"Y": 0.17, "Rh": 0.66, "B": 0.21}, "three_lowest_branches_share_of_lambda_percent": 18, "most_strongly_coupled_share_of_the_zone_that_gives_half_of_lambda_percent": 46, "superconducting_temperature_K": 13, "superconducting_temperature_at_other_mu_star_K": {"0.10": 16, "0.16": 11}, "superconducting_temperature_anisotropic_K": 14, "superconducting_temperature_by_mcmillans_formula_K": 14, "superconducting_temperature_by_allen_and_dynes_formula_K": 15, "superconducting_gap_meV": 2.2, "gap_spread_percent": 37, "london_penetration_depth_nm": 74, "coherence_length_nm": 17, "sommerfeld_coefficient_with_phonon_enhancement_mJ_per_K2_per_mol_of_formula_units": 22, "states_of_both_spins_at_fermi_level_per_eV_per_atom": 0.5, "plasma_energy_eV": 3.8, "root_mean_square_fermi_speed_1e6_m_per_s": 0.36, "coupling_weighted_logarithmic_mean_phonon_energy_meV": 19, "coupling_weighted_root_mean_square_phonon_energy_meV": 29, "lambda_times_mean_square_phonon_energy_meV2": 850, "phonon_energy_below_which_half_of_lambda_lies_meV": 15, "highest_phonon_energy_meV": 93}, "measured": ["The measured electron–phonon coupling is 0.69, on a nearly single-phase sample (Jatmika et al., Superconductor Science and Technology, 2020).", "The measured superconducting critical temperature is 11.34 K (quoted by Buzea and Yamashita, arXiv:cond-mat/0108265, 2001).", "The coupling isn't measured directly. It is fitted to a tunnelling spectrum, or worked out from the critical temperature with an assumed Coulomb repulsion.", "Measured: Sommerfeld coefficient 2.44 mJ/(K²·mol of atoms) (CeCo4B4 type, heat capacity).", "Measured: Sommerfeld coefficient 3.11 mJ/(K²·mol of atoms) (CeCo4B4 type, heat capacity).", "Measured: superconducting temperature 11.3 K (CeCo4B4 type).", "Measured: superconducting temperature 10.8 K (CeCo4B4 type)."], "ground_state": {"method": "r²SCAN", "program": "dft", "energy_above_hull_meV_per_atom": 19, "magnetic_order": "none"}, "notes_on_the_results": {"notes": ["The density of states is averaged over much less than 0.1 eV, and a mean over that range differs from it.", "The anisotropic transition temperature is from equations that let the gap vary over the Fermi surface, and follow the density of states away from the Fermi level. At a quarter of that temperature, the middle 90% of the states at the Fermi level have gaps of 1.93 to 2.78 meV, a spread of 37% of their mean.", "With an eighth of the points on the mesh for the Fermi surface, λ comes out 2% lower, and the transition 0.4 K lower. The density of states on the mesh for the Fermi surface is 4% above the converged one, so λ is probably about as much too high. The figure that is given for the states at the Fermi level is the converged one, and not the mesh's. The phonons' own mesh wasn't refined. At q = (0, 0, 0.5), q = (0.5, 0, 0.5) and q = (0.5, 0.5, 0.5) in the reciprocal axes of the cell that is given, where a distortion would double the primitive cell, the phonons are merely interpolated, so an instability there could be missed.", "The remaining notes are on the crystal's structure and ground state.", "Another structure of this formula, one built by analogy with a form of YIr₄B₄, in space group P4_2/n, lies 13 meV per atom below the crystal."]}, "run_times": {"this_property": ["r²SCAN single point (18 atoms, 75 k-points): 7 s on 4 vCPUs (AMD EPYC).", "r²SCAN single point (18 atoms, 490 k-points): 12 s on 16 vCPUs (AMD EPYC).", "r²SCAN relaxation (18 atoms, 245 k-points, 2 steps): 10 s on 16 vCPUs (AMD EPYC).", "r²SCAN DFPT electron–phonon coupling with its ground state, Boltzmann resistivity and Eliashberg equations (18 atoms, 216 k-points, 8-point q-mesh, 4,096-point fine k- and q-mesh): 1.7 h on 60 vCPUs (Intel Xeon).", "Together these used 104 vCPU-hours."]}}